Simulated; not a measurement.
{"formula": "Li2SrHfCl8", "space_group": "P-1", "property": "effective masses", "method": {"name": "r²SCAN+rVV10 without spin–orbit coupling or phonons, as the bare bands' conductivity masses, averaged over each edge's carriers at 300 K", "program": "The DFT code and BoltzTraP2 26.3.1", "known_error": "We have no test on bands as narrow as its holes', whose masses depend strongly on the functional, and whose real carriers often hop as small polarons, while in our tests the electrons' masses of 12 semiconductors were 8% off HSE06's."}, "notes": ["A carrier's mass is the harmonic mean over directions.", "The distance to the next band is the least at one k-point, among the states within 0.1 eV of the edge.", "Coordinates of k are in the reciprocal axes of the conventional cell.", "The remaining notes are on the crystal's structure and ground state.", "The gap of a halide in r²SCAN+rVV10 is typically 25 to 35% too narrow, by our tests."], "structure": {"cell": {"a": 6.265, "b": 6.482, "c": 8.243, "alpha": 69.81, "beta": 89.68, "gamma": 80.14}, "sites": [["Li", "2i", 0.4675, 0.347, 0.1855], ["Sr", "1a", 0, 0, 0], ["Hf", "1b", 0, 0, 0.5], ["Cl", "2i", 0.1306, 0.2206, 0.6529], ["Cl", "2i", 0.0973, 0.2607, 0.2172], ["Cl", "2i", 0.3558, 0.7666, 0.5371], ["Cl", "2i", 0.4194, 0.733, 0.0598]], "relaxed_in": "r²SCAN+rVV10", "starting_structure": "a calculated one from the Alexandria database"}, "values": {"electron_mass_mₑ": 2.4, "electron_masses_by_direction_mₑ": {"at 2° from c": 1.2, "at 15° from the normal to the ac plane": 2.8, "at 5° from the normal to the bc plane": 34}, "electron_density_of_states_mass_mₑ": 3.3, "effective_density_of_conduction_states_at_300_K_per_cm3": 1.5e+20, "conduction_bottom_at": "zone-boundary point k = (0, 0.5, 0)", "distance_to_the_next_conduction_band_eV": 0.2, "hole_mass_mₑ": 3.5, "hole_masses_by_direction_mₑ": {"at 8° from b": 1.5, "at 9° from the normal to the bc plane": 6.3, "at 3° from the normal to the ab plane": 29}, "hole_density_of_states_mass_mₑ": 4.0, "effective_density_of_valence_states_at_300_K_per_cm3": 2e+20, "valence_top_at": "Γ", "distance_to_the_next_valence_band_eV": 0.13}, "ground_state": {"method": "r²SCAN+rVV10", "program": "dft", "energy_above_hull_meV_per_atom": 65, "magnetic_order": "none"}, "run_times": {"this_property": ["r²SCAN+rVV10 single point with band energies, 5 runs (12 atoms, 40 k-points): from 7 s (bands at 302 k-points) to 16 s (bands at 269 k-points) on 16 vCPUs, summing to 61 s.", "BoltzTraP2, band interpolation and Boltzmann transport (12 atoms, 8 bands, 631 irreducible k-points): 9 s on 4 vCPUs (AMD EPYC).", "Together these used 17 vCPU-minutes."]}}